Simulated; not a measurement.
{"formula": "Cu2CdSiSe2S2", "space_group": "Fmm2", "property": "electric field gradients and quadrupole couplings", "method": {"name": "r²SCAN", "program": "dft", "known_error": "In our tests on 74 crystals, 83 quadrupole couplings of various elements lay typically 10% from the measured ones, and within 25% four times in five, though small ones can be far off."}, "notes": ["The gradients are for atoms at rest. Vzz is the tensor's principal value of largest size. A coupling is the size of eQVzz/h, for the isotope's tabulated quadrupole moment Q (Stone, IAEA, INDC(NDS)-0833, 2021).", "The remaining notes are on the crystal's structure and ground state.", "r²SCAN puts Cu's and Ag's filled d levels too high, so such a compound's gap is typically 0.6 to 1.1 eV too narrow, and can close."], "structure": {"cell": {"a": 7.89, "b": 7.926, "c": 10.578}, "sites": [["Cu", "8b", 0.25, 0.25, 0], ["Cd", "4a", 0, 0, 0.2286], ["Si", "4a", 0, 0, 0.7305], ["Se", "8c", 0, 0.2241, 0.8669], ["S", "8d", 0.2169, 0, 0.6061]], "relaxed_in": "r²SCAN", "starting_structure": "a calculated one from the Open Quantum Materials Database"}, "values": {"sites": {"Cu": {"Vzz_1e21_V_per_m2": 1.73, "asymmetry": 0.36, "Vzz_axis": "at 83° to its shortest bond (to S)", "isotope": "63Cu", "quadrupole_coupling_size_MHz": 9.2, "highest_NQR_line_MHz": 4.7}, "Cd": {"Vzz_1e21_V_per_m2": 7.15, "asymmetry": 0.23}, "Si": {"Vzz_1e21_V_per_m2": 0.41, "asymmetry": 0.44}, "Se": {"Vzz_1e21_V_per_m2": 22.2, "asymmetry": 0.53}, "S": {"Vzz_1e21_V_per_m2": 9.55, "asymmetry": 0.04, "isotope": "33S", "quadrupole_coupling_size_MHz": 16.0, "highest_NQR_line_MHz": 8.01}}}, "ground_state": {"method": "r²SCAN", "program": "dft", "energy_above_hull_meV_per_atom": 15, "magnetic_order": "none"}, "notes_on_the_results": {"notes": ["By Löwdin's projections, Cu's d orbitals hold 9.83 electrons, and dxy + dx²−y² − (dxz + dyz)/2 − dz² is 0.00, with z along the axis of Vzz. These counts move charge from anions to cations, so they compare only between sites with like neighbours, and to about 0.03 electron. A positive imbalance makes Vzz more positive, but uneven p orbitals, which aren't counted, often outweigh it."]}, "run_times": {"this_property": ["r²SCAN single point with electric field gradients (8 atoms, 245 k-points): 18 s on 4 vCPUs (AMD EPYC).", "r²SCAN single point (8 atoms, 245 k-points): 22 s on 4 vCPUs (AMD EPYC).", "Together these used 2.7 vCPU-minutes."]}}